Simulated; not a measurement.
{"material": "HfO2 with Ti on 12.5% of the cation sites, stress-free", "series": ["Fluorite oxides with 4 Ti on cation sites, in a cell of 32 formula units, stress-free: the host changes", "HfO2 with 4 X on cation sites, in a cell of 32 formula units, stress-free: the element X changes", "HfO2 with n Ti on cation sites, in a cell of 32 formula units, stress-free: the number n changes"], "method": "Plane-wave PAW DFT in our DFT code, with static nuclei, in a neutral periodic cell of 32 formula units, Hf28Ti4O64. Structures were searched with the learned potential PET-MAD, which also proposed the steps, and relaxed on r²SCAN+rVV10's forces at the k-point (¼, ¼, ¼). Values in r²SCAN, PBEsol and LDA are each relaxed again in that functional, on its own lattice, and HSE06's are single points on the r²SCAN+rVV10 structures. Energies, gaps and charges are taken on four k-points that include Γ, after a search for lower electronic states, which also tries spin in the main method, and in the others if the gap is narrow. A gap is between the last filled and the first empty level there, a defect's included. The smooth cutoff is centred at 570 eV, or 510 eV in HSE06. The cell's edges are free and its angles held. The polar phase's long axis is a, its polar and spacer layers alternate along b, and its polar axis is c. Space groups are those of the pure oxides. The starting state was tested for a plateau by relaxing its atoms further, towards 0.001 eV/Å, and then its cell if they moved, and any fall of over 0.5 meV per formula unit was kept. The reversed states and any minimum on a route weren't tested so. The cations are in one fixed quasi-random arrangement. Coordinations are Hoppe's effective ones, with their weighted bond lengths. The dopants' and vacancies' sites aren't searched again in the reversed state, so it can differ in energy. Uniform reversal is a climbing elastic band on which the rows of anions along c are held in step, as is the ions' net shift along a and b. The atoms are otherwise free. A barrier is its top over the starting state. That top wasn't tested for a second unstable direction, so a lower way may lie beside it. The polarisation is half the charge that a reversal moves along c, by Berry phases. Those phases, and the images' and the reversed state's energies, are at (¼, ¼, ¼). The steepest slope is the field along c at which the band's own path would run downhill throughout. Nothing is relaxed in a field, so it only estimates the intrinsic coercive field. Real films switch by nuclei and moving walls, at lower fields. The free path holds no atoms, and its barrier depends on the cell's size. It was searched with PET-MAD, on which its way between the saddles rests. The other methods have only the saddle that is highest in the main one.", "known_errors": ["The checks against measurements give mean differences, for r²SCAN+rVV10 unless another method is named. Our marks were set beforehand. A value's is in brackets, and changes between compositions or stresses have to be within 50% of their size, with 80% going the right way.", "The polarisation by the tetragonal route, against spontaneous ones inferred from Y-doped HfO2 films: 12% off on 3 values (mark 20%). This met our marks.", "That polarisation, against √3 times the remanent one of (111) HfO2 films with Ce, Y or Zr: 2.1 times as large on 5 values (mark 20%); the changes are 46% off; 2 of 2 go the right way. This missed our marks. A remanent value counts only the part of a film that is polar and switches.", "The steepest slope of a uniform reversal's energy against its polarisation, on the route where it's least, against the coercive fields along c of (111) HfO2 films with Ce, Y or Zr: 7.7 times as large on 5 values (mark 50%). This missed our marks. Films switch by nuclei and moving walls.", "Barriers have no measured values. Other dopants weren't checked, nor the effects of vacancies or strain.", "VASP's r²SCAN+rVV10 differs by 4% on 22 barriers (of 74 meV per formula unit on average).", "In undoped crystals, on 24 barriers (of 106 meV per formula unit on average), the differences from the RPA are 5% for r²SCAN+rVV10, 7% for r²SCAN, 5% for PBEsol, 9% for LDA and 12% for HSE06.", "The free path is searched twice, the second time harder, and the lower sound one is kept. ", "Our DFT code warns that the Berry phases' mesh is coarse, but 2×2×4 k-points changed 15 polarisations by 0.3% at most.", "Another quasi-random arrangement of the dopants changed 48 uniform barriers by 11% on average, and 37 meV per formula unit at most."], "doubts": ["Some of these results are doubtful; see the notes after them."], "starting_state": {"r²SCAN+rVV10": {"a_b_c_A": [5.212, 4.978, 5.017], "volume_per_cation_site_A3": 32.54, "by_element": {"Ti": {"coordination": 6.1, "bond_A": 2.022, "bader_charge_e": 2.36}, "Hf": {"coordination": 6.8, "bond_A": 2.126, "bader_charge_e": 2.73}, "O": {"coordination": 3.4, "bond_A": 2.11, "bader_charge_e": -1.34}}, "mean_anion_shifts_from_fluorite_A": {"tetragonal_along_a": 0.361, "polar_along_c": 0.281, "antipolar_along_c": 0.284}}, "gap_eV": {"r²SCAN+rVV10": 3.3, "HSE06": 4.59}}, "uniform_reversal": {"by the tetragonal structure": {"motion": "The threefold oxygens go back through their fluorite sites, and the same layers end polar.", "barrier_meV_per_formula_unit": {"r²SCAN+rVV10": 68.4, "r²SCAN": 60.5, "PBEsol": 64.5, "LDA": 70.1, "HSE06": 56.3}, "polarisation_uC_per_cm2": {"r²SCAN+rVV10": 54.6, "r²SCAN": 51.1, "PBEsol": 55.2, "LDA": 58.6}, "steepest_slope_as_a_field_there_and_back_MV_per_cm": {"r²SCAN+rVV10": [9.6, 17.5], "r²SCAN": [11.2, 14.1], "PBEsol": [9.5, 16.2], "LDA": [15.6, 18.6]}, "reversed_state's_energy_meV_per_formula_unit": {"r²SCAN+rVV10": 2.3, "r²SCAN": 3.1, "PBEsol": 2.1, "LDA": 1.8}, "r²SCAN+rVV10": {"tetragonal_minimum": "a distorted one, in which only 61% of the Hf and Zr that could have eight bonds keep them", "anions'_mean_travel_against_the_cations_A": 0.566, "effective_charge_of_an_anion_over_that_travel_e": -1.96, "images": {"charge_switched_uC_per_cm2": [0.0, 9.2, 19.0, 29.8, 42.0, 49.3, 57.0, 67.5, 78.7, 85.2, 92.7, 100.6, 109.2], "energy_meV_per_formula_unit": [0.0, 8.5, 25.8, 42.4, 49.2, 45.3, 40.6, 54.3, 68.5, 63.2, 43.4, 15.9, 2.3], "largest_force_left_eV_per_A": 0.04}}, "top": {"r²SCAN+rVV10": {"a_b_c_A": [5.221, 5.025, 5.027], "volume_per_cation_site_A3": 32.97, "by_element": {"Ti": {"coordination": 4.6, "bond_A": 1.922, "bader_charge_e": 2.34}, "Hf": {"coordination": 6.3, "bond_A": 2.114, "bader_charge_e": 2.73}, "O": {"coordination": 3.0, "bond_A": 2.086, "bader_charge_e": -1.34}}, "mean_anion_shifts_from_fluorite_A": {"tetragonal_along_a": 0.342, "polar_along_c": -0.125, "antipolar_along_c": -0.096}}, "gap_eV": {"r²SCAN+rVV10": 3.45, "HSE06": 4.73}}}, "with the layers changing roles": {"motion": "The spacer layers turn polar as the polar ones turn into spacers. Halfway is the Pbcn structure, or the tetragonal one where the antipolar shift vanishes.", "barrier_meV_per_formula_unit": {"r²SCAN+rVV10": 51.8, "PBEsol": 52.8, "HSE06": 11.0}, "HSE06_along_the_band": {"about": "The r²SCAN+rVV10 top is image 3, where the start is 0. HSE06 was run on each inner image whose r²SCAN+rVV10 energy over the start is positive and exceeds 80% of HSE06's at that top, and its highest counts as its top. Its own path wasn't relaxed.", "energy_by_image_meV_per_formula_unit": {"1": -0.2, "2": 11.0, "3": 8.0, "4": -5.8, "5": -28.2, "6": -44.9, "7": -29.9, "8": -8.8, "9": 4.2, "10": 7.7, "11": -1.6}}, "polarisation_uC_per_cm2": {"r²SCAN+rVV10": 54.0, "r²SCAN": 49.7, "PBEsol": 54.7, "LDA": 58.4}, "steepest_slope_as_a_field_there_and_back_MV_per_cm": {"r²SCAN+rVV10": [11.8, 12.7], "r²SCAN": [15.1, 17.2], "PBEsol": [11.7, 12.8], "LDA": [14.9, 14.5]}, "reversed_state's_energy_meV_per_formula_unit": {"r²SCAN+rVV10": -0.3, "r²SCAN": -1.0, "PBEsol": -0.3, "LDA": 0.2}, "antipolar_shift_near_halfway_A": {"r²SCAN+rVV10": 0.4, "r²SCAN": 0.4, "PBEsol": 0.4, "LDA": 0.39}, "r²SCAN+rVV10": {"anions'_mean_travel_against_the_cations_A": 0.561, "effective_charge_of_an_anion_over_that_travel_e": -1.96, "images": {"charge_switched_uC_per_cm2": [0.0, 10.8, 23.7, 37.7, 43.9, 50.0, 54.4, 59.1, 64.9, 70.7, 84.4, 97.3, 108.1], "energy_meV_per_formula_unit": [0.0, 11.1, 36.9, 51.9, 47.1, 33.8, 24.7, 32.6, 45.0, 49.6, 34.7, 10.1, -0.3], "largest_force_left_eV_per_A": 0.04}}, "top": {"r²SCAN+rVV10": {"a_b_c_A": [5.47, 4.956, 5.076], "volume_per_cation_site_A3": 34.41, "by_element": {"Ti": {"coordination": 5.6, "bond_A": 1.964, "bader_charge_e": 2.38}, "Hf": {"coordination": 5.8, "bond_A": 2.084, "bader_charge_e": 2.73}, "O": {"coordination": 2.9, "bond_A": 2.066, "bader_charge_e": -1.34}}, "mean_anion_shifts_from_fluorite_A": {"tetragonal_along_a": 0.485, "polar_along_c": 0.096, "antipolar_along_c": 0.312}}, "gap_eV": {"r²SCAN+rVV10": 3.74, "HSE06": 5.02}}}, "across the cation planes": {"motion": "The threefold oxygens go on through a plane of cations, by the Pbcm structure. That moves charge the opposite way to the other two routes.", "barrier_meV_per_formula_unit": {"r²SCAN+rVV10": 134.8, "r²SCAN": 147.5, "PBEsol": 134.7, "LDA": 131.8, "HSE06": 160.7}, "polarisation_uC_per_cm2": {"r²SCAN+rVV10": 69.5, "r²SCAN": 72.4, "PBEsol": 69.0, "LDA": 67.6}, "steepest_slope_as_a_field_there_and_back_MV_per_cm": {"r²SCAN+rVV10": [15.3, 15.2], "r²SCAN": [15.9, 15.8], "PBEsol": [15.9, 15.7], "LDA": [16.7, 16.6]}, "reversed_state's_energy_meV_per_formula_unit": {"r²SCAN+rVV10": -0.2, "r²SCAN": -0.1, "PBEsol": -0.2, "LDA": -0.1}, "r²SCAN+rVV10": {"anions'_mean_travel_against_the_cations_A": 0.693, "effective_charge_of_an_anion_over_that_travel_e": -2.04, "images": {"charge_switched_uC_per_cm2": [0.0, 9.3, 21.4, 35.5, 51.8, 69.4, 87.1, 103.5, 117.6, 129.7, 139.0], "energy_meV_per_formula_unit": [0.0, 9.9, 42.9, 84.6, 119.9, 134.8, 119.6, 84.3, 43.0, 9.8, -0.2], "largest_force_left_eV_per_A": 0.03}}, "top": {"r²SCAN+rVV10": {"a_b_c_A": [5.224, 4.922, 4.949], "volume_per_cation_site_A3": 31.82, "by_element": {"Ti": {"coordination": 5.5, "bond_A": 1.974, "bader_charge_e": 2.34}, "Hf": {"coordination": 6.3, "bond_A": 2.116, "bader_charge_e": 2.72}, "O": {"coordination": 3.1, "bond_A": 2.082, "bader_charge_e": -1.34}}, "mean_anion_shifts_from_fluorite_A": {"tetragonal_along_a": 0.362, "polar_along_c": 0.618, "antipolar_along_c": 0.618}}, "gap_eV": {"r²SCAN+rVV10": 3.45, "HSE06": 4.65}}}}, "easiest_uniform_route": {"r²SCAN+rVV10": "with the layers changing roles", "PBEsol": "with the layers changing roles", "LDA": "by the tetragonal structure", "HSE06": "with the layers changing roles"}, "lowest_free_path_found": {"search": "PET-MAD relaxed 14 paths, towards 3 reversed states. The one that was kept, by its r²SCAN+rVV10 top, began as the route with the layers changing roles, taken as a moving front. It has 2 high summits in PET-MAD, of which r²SCAN+rVV10 refined 1.", "barrier_meV_per_formula_unit": {"r²SCAN+rVV10": 43.3, "r²SCAN": 19.0, "PBEsol": 44.5, "LDA": 47.7}, "PET-MAD": {"deepest_well_on_the_way_under_both_polar_states_meV_per_formula_unit": 10}, "r²SCAN+rVV10": {"barrier_eV_per_cell": 1.39, "barrier_over_the_lowest_uniform_one": 0.84, "rows_of_oxygen_at_the_top": {"under a fifth of the way": 2, "on their way": 14, "over four fifths of the way": 0}}, "top": {"r²SCAN+rVV10": {"a_b_c_A": [5.476, 4.946, 5.089], "volume_per_cation_site_A3": 34.46, "by_element": {"Ti": {"coordination": 5.6, "bond_A": 1.955, "bader_charge_e": 2.38}, "Hf": {"coordination": 5.8, "bond_A": 2.086, "bader_charge_e": 2.73}, "O": {"coordination": 2.9, "bond_A": 2.065, "bader_charge_e": -1.34}}, "mean_anion_shifts_from_fluorite_A": {"tetragonal_along_a": 0.488, "polar_along_c": 0.07, "antipolar_along_c": 0.309}}, "gap_eV": {"r²SCAN+rVV10": 3.83, "HSE06": 5.12}}}, "changes": {"from": "HfO2, stress-free", "the barrier to uniform reversal by the tetragonal structure, in meV per formula unit": {"r²SCAN+rVV10": -17.2, "r²SCAN": -24.1, "PBEsol": -15.3, "LDA": -8.8, "HSE06": -23.9, "methods_agree_on_the_sign": "yes"}, "the barrier to uniform reversal with the layers changing roles, in meV per formula unit": {"methods_agree_on_the_sign": "yes"}, "the barrier to uniform reversal across the cation planes, in meV per formula unit": {"r²SCAN+rVV10": -32.9, "r²SCAN": -34.5, "PBEsol": -35.8, "LDA": -34.4, "HSE06": -39.4, "methods_agree_on_the_sign": "yes"}, "the barrier on the lowest free path found, in meV per formula unit": {"r²SCAN+rVV10": -17.6, "r²SCAN": -46.4, "PBEsol": -15.5, "LDA": -12.0, "methods_agree_on_the_sign": "yes", "note": "The two paths lead to different reversed states, by different routes, which the methods can rank differently."}, "the polarisation that reverses by the tetragonal structure, in μC/cm²": {"r²SCAN+rVV10": 0.7, "r²SCAN": -1.1, "PBEsol": 0.8, "LDA": 1.7, "methods_agree_on_the_sign": "no"}, "the polarisation that reverses across the cation planes, in μC/cm²": {"r²SCAN+rVV10": 1.3, "r²SCAN": 3.1, "PBEsol": 1.3, "LDA": 0.2, "methods_agree_on_the_sign": "too close to tell"}}, "r²SCAN+rVV10_structure_at_the_top_with_the_layers_changing_roles": {"cell_A": [[10.94, 0.0, 0.0], [0.0, 9.912, 0.0], [0.0, 0.0, 10.152]], "fractional_positions": {"Ti": "0.0309 0.0005 0.0150; 0.2187 0.5052 0.2675; 0.5302 0.5015 0.5243; 0.4705 0.7512 0.7616", "Hf": "0.0223 0.0070 0.5080; 0.9811 0.2428 0.2560; 0.9744 0.2425 0.7620; 0.0273 0.5042 0.0124; 0.0209 0.5012 0.5109; 0.9784 0.7471 0.2598; 0.9780 0.7535 0.7667; 0.2313 0.0044 0.2587; 0.2250 0.0035 0.7631; 0.2780 0.2558 0.0212; 0.2680 0.2461 0.5095; 0.2272 0.5010 0.7604; 0.2741 0.7419 0.0077; 0.2747 0.7447 0.5095; 0.5190 0.0023 0.0168; 0.5201 0.0017 0.5103; 0.4803 0.2605 0.2725; 0.4719 0.2440 0.7584; 0.5227 0.5123 0.9994; 0.4779 0.7395 0.2608; 0.7257 0.0016 0.2619; 0.7212 0.0047 0.7651; 0.7723 0.2513 0.0132; 0.7724 0.2405 0.5090; 0.7210 0.5011 0.2657; 0.7320 0.5057 0.7589; 0.7729 0.7495 0.0147; 0.7771 0.7473 0.5139", "O": "0.1604 0.1288 0.1152; 0.1004 0.1336 0.3694; 0.1508 0.1333 0.6219; 0.0764 0.1115 0.8688; 0.0752 0.3959 0.1765; 0.1782 0.3995 0.4218; 0.0712 0.3949 0.6771; 0.1752 0.3926 0.9244; 0.1647 0.6227 0.1226; 0.0871 0.6228 0.3642; 0.1641 0.6209 0.6125; 0.0987 0.6347 0.8707; 0.0746 0.8992 0.1744; 0.1781 0.8961 0.4245; 0.0741 0.8949 0.6717; 0.1776 0.8978 0.9308; 0.4139 0.1370 0.1209; 0.3467 0.1269 0.3673; 0.3984 0.1134 0.6191; 0.3320 0.1300 0.8697; 0.3199 0.3710 0.1900; 0.4322 0.3650 0.4418; 0.3199 0.3515 0.6757; 0.4267 0.3578 0.9248; 0.4139 0.6304 0.1089; 0.3262 0.6251 0.3521; 0.4237 0.6253 0.6115; 0.3484 0.6183 0.8642; 0.3285 0.8607 0.1686; 0.4245 0.8529 0.4250; 0.3204 0.8455 0.6834; 0.4282 0.8537 0.9178; 0.6625 0.1243 0.1154; 0.5954 0.1298 0.3697; 0.6491 0.1275 0.6199; 0.5803 0.1231 0.8675; 0.5725 0.3976 0.1683; 0.6725 0.3887 0.4262; 0.5710 0.3988 0.6794; 0.6781 0.4030 0.9264; 0.6560 0.6344 0.1231; 0.5793 0.6136 0.3743; 0.6687 0.6138 0.6065; 0.5901 0.6408 0.8566; 0.5724 0.8953 0.1806; 0.6745 0.8930 0.4289; 0.5653 0.8829 0.6780; 0.6776 0.9006 0.9329; 0.9179 0.1189 0.1065; 0.8497 0.1141 0.3678; 0.9024 0.1167 0.6198; 0.8266 0.1367 0.8602; 0.8239 0.3521 0.1830; 0.9279 0.3484 0.4270; 0.8229 0.3546 0.6719; 0.9267 0.3583 0.9271; 0.9111 0.6255 0.1139; 0.8391 0.6219 0.3661; 0.9144 0.6275 0.6199; 0.8432 0.6302 0.8675; 0.8232 0.8536 0.1804; 0.9287 0.8533 0.4270; 0.8207 0.8551 0.6819; 0.9317 0.8695 0.9335"}}, "notes_on_the_results": {"doubts": ["The structure found as the free path's top lies no higher than an end of its path in HSE06 (-2.5 meV per formula unit), so it's no top there, and isn't given as a barrier.", "The free path's top lies at 0.58 eV a cell in PET-MAD and 1.39 in r²SCAN+rVV10, where an atom has moved 0.14 Å from the path. So the search is a poor guide here, and it wasn't tested that this saddle still joins the two states."]}, "run_times": ["tighter r²SCAN+rVV10 relaxations of the phases in our DFT code, 15 runs (96 atoms): 77 to 2,018 s each on 8 vCPUs (AMD EPYC, Intel Xeon).", "one route's r²SCAN+rVV10 relaxations and elastic bands in our DFT code, with starts and steps from PET-MAD, 3 runs (96 atoms): 935 to 1,522 s each on 4 vCPUs (AMD EPYC).", "one route's r²SCAN+rVV10 relaxations and elastic bands in our DFT code, with starts and steps from PET-MAD (96 atoms): 654 s on 8 vCPUs (AMD EPYC).", "a search for paths with PET-MAD, and its r²SCAN+rVV10 saddles in our DFT code, 2 runs (96 atoms): 925 to 1,432 s each on 16 vCPUs (AMD EPYC).", "r²SCAN+rVV10 single points in our DFT code, with a search for lower electronic states and Bader charges (96 atoms): 729 s on 16 vCPUs (AMD EPYC).", "the phases, bands and saddle relaxed again in r²SCAN, in our DFT code, with steps from PET-MAD (96 atoms): 1,357 s on 8 vCPUs (AMD EPYC).", "tighter r²SCAN relaxations of the phases in our DFT code (96 atoms): 225 s on 8 vCPUs (AMD EPYC).", "r²SCAN single points in our DFT code, with a search for lower electronic states (96 atoms): 361 s on 16 vCPUs (AMD EPYC).", "the phases, bands and saddle relaxed again in PBEsol, in our DFT code, with steps from PET-MAD (96 atoms): 938 s on 8 vCPUs (AMD EPYC).", "tighter PBEsol relaxations of the phases in our DFT code (96 atoms): 359 s on 8 vCPUs (Intel Xeon).", "PBEsol single points in our DFT code, with a search for lower electronic states (96 atoms): 91 s on 16 vCPUs (AMD EPYC).", "the phases, bands and saddle relaxed again in LDA, in our DFT code, with steps from PET-MAD (96 atoms): 1,349 s on 8 vCPUs (AMD EPYC).", "tighter LDA relaxations of the phases in our DFT code (96 atoms): 394 s on 8 vCPUs (Intel Xeon).", "LDA single points in our DFT code, with a search for lower electronic states (96 atoms): 89 s on 16 vCPUs (AMD EPYC).", "HSE06 single points in our DFT code, with a search for lower electronic states (96 atoms): 74 s on one H200.", "r²SCAN+rVV10 single points in our DFT code, with a search for lower electronic states and Berry phases (96 atoms): 909 s on 16 vCPUs (AMD EPYC).", "r²SCAN single points in our DFT code, with a search for lower electronic states and Berry phases (96 atoms): 1,107 s on 16 vCPUs (AMD EPYC).", "PBEsol single points in our DFT code, with a search for lower electronic states and Berry phases (96 atoms): 253 s on 16 vCPUs (AMD EPYC).", "LDA single points in our DFT code, with a search for lower electronic states and Berry phases (96 atoms): 385 s on 16 vCPUs (AMD EPYC).", "r²SCAN+rVV10 single points in our DFT code, with a search for lower electronic states (96 atoms): 304 s on 16 vCPUs (Intel Xeon Platinum 8488C).", "r²SCAN+rVV10 single points in our DFT code, with a search for lower electronic states (96 atoms): 220 s on 8 vCPUs (AMD EPYC).", "HSE06 single points in our DFT code, with a search for lower electronic states (96 atoms): 98 s on one H100."]}